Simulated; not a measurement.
{"formula": "Sr2RhPt3Sn4", "space_group": "P-4m2", "property": "Bader charges", "method": {"name": "r²SCAN, with Bader's analysis of the density", "program": "our DFT code", "known_error": "In our tests on over 100 crystals, our DFT code's and VASP's mean charges of an element differed by 0.01 e in the median, and by about 0.3 e at most, in perchlorates, where our DFT code's match a calculation with all the electrons."}, "notes": ["Sites are numbered by element in the order of the structure's list, and are given only where an element's atoms differ by 0.05 e or more.", "A Bader charge is not an oxidation state: in a salt it's usually smaller, and in an alloy it also counts how the atoms share the space.", "Our own script averages the atoms' charges, and gives any maximum of the density on a bond between two like atoms of a non-metal or metalloid to those atoms.", "Electrons between the atoms, as in an electride, count as an atom's unless the density has a maximum there.", "The values leave out spin–orbit coupling."], "structure": {"cell": {"a": 4.578, "c": 10.895}, "sites": [["Sr", "2g", 0, 0.5, 0.2458], ["Rh", "1a", 0, 0, 0], ["Pt", "1b", 0.5, 0.5, 0], ["Pt", "2g", 0, 0.5, 0.6316], ["Sn", "1c", 0.5, 0.5, 0.5], ["Sn", "1d", 0, 0, 0.5], ["Sn", "2g", 0, 0.5, 0.8758]], "relaxed_in": "r²SCAN", "starting_structure": "a calculated one from the Alexandria database"}, "values": {"mean_charges_e": {"Sr": 1.44, "Rh": -0.71, "Pt": -1.35, "Sn": 0.47}, "charges_of_unlike_sites_e": {"Pt1": -1.12, "Pt2": -1.46, "Sn1": 0.51, "Sn2": 0.51, "Sn3": 0.43}, "mean_basin_volumes_Å3": {"Sr": 19.0, "Rh": 22.7, "Pt": 27.5, "Sn": 21.3}}, "ground_state": {"method": "r²SCAN", "program": "our DFT code", "energy_above_hull_meV_per_atom": 14, "magnetic_order": "none"}, "run_times": {"this_property": ["Our DFT code, r²SCAN single point with Bader charges (10 atoms, 384 k-points): 43 s on 4 vCPUs (AMD EPYC)."]}}